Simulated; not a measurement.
{"formula": "CdSe", "space_group": "P6_3mc", "property": "a dopant's or impurity's charge states, levels and formation energy", "of": {"defect": "Ge on Cd's site"}, "series": ["Guests on Cd's site in CdSe (P6_3mc)", "Ge on Cd's site in different crystals"], "results": {"r²SCAN+rVV10": {"method": {"name": "r²SCAN+rVV10 supercell at one k-point, searched from several starting structures in PBEsol, corrected for its size, and set against HSE06's band edges, with the energies of the states that are stable or nearly so from a larger supercell of 96 atoms at four k-points", "program": "VASP 6.6.1 for the supercells and the alignment of the band edges, and our DFT code for the host's permittivities, gap in HSE06 and competing phases, with our own scripts for the search, the relaxations and the size correction", "known_error": "As it's run here, against 16 measured levels of s and p elements on a site (12 in Si or Ge), this method was 0.09 eV off on average, or 7% of the gap (34% at worst), where guessing mid-gap is 31% off. That passed our mark. It gave no value for 2 more. The tests of the method as it's run here weren't blind: the calculation, and our rules for which values count, were refined after results on those cases had been seen, though nothing was fitted to them. Formation energies were checked only for 8 interstitial 3d metals in Si, and were 0.43 eV (16%) from measured ones on average, and mostly too low.", "formation_energies": "They are VASP's, all raised by 0.02 eV, which is our DFT code's difference from it on single points at a charge of +2, each with its own elements. That is because VASP's PAW files here are lighter."}, "values": {"host_band_gap_in_HSE06_eV": 1.58, "stable_charges": null, "transition_levels": [{"charges": "+2/+1", "above_valence_band_eV": null, "below_conduction_band_eV": null}], "formation_energy_with_fermi_level_at_valence_band_top_eV": {"+2": -1.0, "+1": null}, "formation_energy_with_fermi_level_in_mid_gap_eV": 0.59, "growth_for_these_energies": {"favours_the_defect": "most", "chemical_potentials_from_elements_at_0_K_eV": {"Ge": 0.0, "Cd": -0.97}, "in_equilibrium_with": ["solid GeSe from Alexandria"]}}, "bader_charges": {"method": "Bader's partition of r²SCAN+rVV10's density in our DFT code, on VASP's structures and spins, in units of e. They are usually much smaller than formal charges.", "by_the_cell's_charge": {"+2": {"guest": 1.08, "atom_that_it_replaces": 0.82, "nearest_neighbours": [{"element": "Se", "count": 4, "mean_charge": -0.69, "in_the_perfect_crystal": -0.82}]}, "0": {"guest": 0.76, "atom_that_it_replaces": 0.82, "nearest_neighbours": [{"element": "Se", "count": 4, "mean_charge": -0.8, "in_the_perfect_crystal": -0.82}]}}}, "second_code": {"method": "Our DFT code repeated the stable states in r²SCAN+rVV10 as single points on VASP's structures and spins, with its own PAW files and its own energies of the elements. It then searched each for a lower electronic state, with the spin free and the atoms held. The structures, the band edges, any change in a larger supercell and any hydrogen-like estimate are taken from the first calculation, so those aren't checked.", "formation_energy_from_the_elements_in_mid_gap": {"VASP_eV": 1.54, "dft_eV": 1.55, "difference_as_percent": 1.0}, "search_by_charge": {"+2": "It found no state more than 0.05 eV lower.", "0": "It found no state more than 0.05 eV lower."}}}, "HSE06": {"method": {"name": "HSE06 supercell at one k-point, with the atoms relaxed from where r²SCAN+rVV10 left them after a search in PBEsol, and corrected for its size, with r²SCAN+rVV10's changes of energy in a larger supercell of 96 atoms at four k-points", "program": "Our DFT code, after the semilocal runs in VASP 6.6.1, with our own scripts for the search, the relaxations and the size correction", "known_error": "As it's run here, against 18 measured levels of s and p elements on a site (13 in Si or Ge), this method was 0.08 eV off on average, or 9% of the gap (36% at worst), and mostly too high, where guessing mid-gap is 32% off. That passed our mark. The tests of the method as it's run here weren't blind: the calculation, and our rules for which values count, were refined after results on those cases had been seen, though nothing was fitted to them."}, "values": {"host_band_gap_eV": 1.58, "stable_charges": null, "transition_levels": [{"charges": "+2/0", "above_valence_band_eV": null, "below_conduction_band_eV": null}]}}, "DD-RSH-CAM": {"method": {"name": "DD-RSH-CAM supercell at one k-point, with the atoms relaxed from where r²SCAN+rVV10 left them after a search in PBEsol, and corrected for its size, with r²SCAN+rVV10's changes of energy in a larger supercell of 96 atoms at four k-points", "program": "Our DFT code, after the semilocal runs in VASP 6.6.1, with our own scripts for the search, the relaxations and the size correction", "known_error": "As it's run here, against 16 measured levels of s and p elements on a site (13 in Si or Ge), this method was 0.10 eV off on average, or 10% of the gap (42% at worst), and mostly too high, where guessing mid-gap is 31% off. That passed our mark. It gave no value for 2 more. The tests of the method as it's run here weren't blind: the calculation, and our rules for which values count, were refined after results on those cases had been seen, though nothing was fitted to them."}, "values": {"host_band_gap_eV": 2.1, "stable_charges": null, "transition_levels": [{"charges": "+2/0", "above_valence_band_eV": null, "below_conduction_band_eV": null}]}}}, "agreement": "No functional gave this defect settled charges or levels, so there are none to compare.", "formation_energy_from_the_elements_in_mid_gap": {"about": "The guest comes from its element at 0 K, and any atom that it replaces returns to its own, so no compound limits their chemical potentials. The Fermi level is in the middle of HSE06's gap, and each method has its own lowest charge there. The elements have r²SCAN's structures and magnetic orders in each method, but for weak moments and moves worth under 0.05 eV, and any change that r²SCAN found in a larger supercell is added in each. Unless it's noted otherwise, the r²SCAN and rev-vdW-DF2 values are VASP's, shifted by our DFT code's difference from it on single points in r²SCAN. The HSE06 value comes from the same code and supercells as its levels, with no dispersion forces. The rev-vdW-DF2 value comes from single points in VASP on r²SCAN's structures and spins, at each charge within 0.5 eV of the lowest in r²SCAN. HSE06's and rev-vdW-DF2's formation energies haven't been checked against measurements.", "r²SCAN+rVV10": {"program": "VASP, shifted towards our DFT code", "charge": 2, "energy_eV": 1.55}, "HSE06": {"no_value": "It isn't settled in this method."}, "rev-vdW-DF2": {"program": "VASP, shifted towards our DFT code", "charge": 2, "energy_eV": 1.18}, "agreement": {"on_the_sign": "they agree", "spread_eV": 0.37, "spread_as_percent_of_the_mean_size": 27}}, "explaining_quantities": {"about": "These are for the first supercell, and the charges that came out stable, except those whose energy is only an estimate. Each functional relaxes from the last one's structure, and stops once it's predicted to gain under 8 meV more (16 in r²SCAN, after its first step), so distances may be a few hundredths of an Å off its own minimum, or still the last one's. One k-point can split bonds that should be equal, by as much as 6% for a soft centre in a narrow gap, and so a splitting of that size doesn't show a real distortion. A guest's move off its site may be false too. Orbitals are Kohn–Sham ones at the supercell's one k-point, which misses the band edges, and count from that functional's own valence-band top with no correction for the cell's charge, so they aren't transition levels. The nearest atoms needn't all be bonded.", "host_band_edges_on_r²SCAN+rVV10's_structure_with_the_mean_potentials_aligned": {"r²SCAN+rVV10": {"valence_band_top_eV": 0.0, "conduction_band_bottom_eV": 1.07}, "HSE06": {"valence_band_top_eV": -0.29, "conduction_band_bottom_eV": 1.3}}, "host_static_permittivity_in_r²SCAN_principal_values": [9.4, 9.4, 9.9], "r²SCAN+rVV10": {"moments_and_shares": "within VASP's atomic spheres", "nearest_atoms_of_the_replaced_atom_Å": {"Se": [2.64, 2.64, 2.64, 2.65]}, "by_charge": {"+2": {"is_settled": false, "nearest_atoms_Å": {"Se": [2.4, 2.4, 2.4, 2.41]}, "guest_off_its_site_Å": 0.01, "largest_move_of_a_host_atom_Å": 0.24, "the_cell's_moment_μB": 0, "highest_filled_orbital": {"eV": -0.3, "percent_on_the_guest": 0}, "lowest_empty_orbital": {"eV": 1.34, "percent_on_the_guest": 25}}, "0": {"is_settled": false, "no_atom_moved_in_this_functional": true, "nearest_atoms_Å": {"Se": [2.68, 2.69, 2.7, 2.71]}, "guest_off_its_site_Å": 0.06, "largest_move_of_a_host_atom_Å": 0.09, "the_cell's_moment_μB": 0, "highest_filled_orbital": {"eV": 0.74, "percent_on_the_guest": 22}, "lowest_empty_orbital": {"eV": 2.22, "percent_on_the_guest": 2}}}}, "HSE06": {"moments_and_shares": "Hirshfeld's and Voronoi's, in our DFT code", "nearest_atoms_of_the_replaced_atom_Å": {"Se": [2.64, 2.64, 2.64, 2.65]}, "by_charge": {"+2": {"is_settled": false, "nearest_atoms_Å": {"Se": [2.4, 2.4, 2.4, 2.41]}, "guest_off_its_site_Å": 0.01, "largest_move_of_a_host_atom_Å": 0.24, "the_cell's_moment_μB": 0, "highest_filled_orbital": {"eV": -0.32, "percent_on_the_guest": 0}, "lowest_empty_orbital": {"eV": 1.96, "percent_on_the_guest": 16}}, "0": {"is_settled": false, "no_atom_moved_in_this_functional": true, "nearest_atoms_Å": {"Se": [2.68, 2.69, 2.7, 2.71]}, "guest_off_its_site_Å": 0.06, "largest_move_of_a_host_atom_Å": 0.09, "the_cell's_moment_μB": 0, "highest_filled_orbital": {"eV": 0.85, "percent_on_the_guest": 16}, "lowest_empty_orbital": {"eV": 2.75, "percent_on_the_guest": 2}}}}, "DD-RSH-CAM": {"moments_and_shares": "Hirshfeld's and Voronoi's, in our DFT code", "nearest_atoms_of_the_replaced_atom_Å": {"Se": [2.64, 2.64, 2.64, 2.65]}, "by_charge": {"+2": {"is_settled": false, "nearest_atoms_Å": {"Se": [2.39, 2.39, 2.39, 2.4]}, "guest_off_its_site_Å": 0.01, "largest_move_of_a_host_atom_Å": 0.26, "the_cell's_moment_μB": 0, "highest_filled_orbital": {"eV": -0.33, "percent_on_the_guest": 0}, "lowest_empty_orbital": {"eV": 2.51, "percent_on_the_guest": 16}}, "0": {"is_settled": false, "no_atom_moved_in_this_functional": true, "nearest_atoms_Å": {"Se": [2.68, 2.69, 2.7, 2.71]}, "guest_off_its_site_Å": 0.06, "largest_move_of_a_host_atom_Å": 0.09, "the_cell's_moment_μB": 0, "highest_filled_orbital": {"eV": 0.99, "percent_on_the_guest": 17}, "lowest_empty_orbital": {"eV": 3.27, "percent_on_the_guest": 2}}}}}, "structure": {"host": {"relaxed_in": "r²SCAN+rVV10", "relaxed_by": "our DFT code", "cell": {"a": 4.316, "c": 7.043}, "sites": [["Cd", "2b", "1/3", "2/3", 0], ["Se", "2b", "1/3", "2/3", 0.3757]], "starting_structure": "a measured one from the Crystallography Open Database"}, "defect_in_r²SCAN+rVV10": {"supercell_vectors_Å": [[8.633, 0.0, -7.043], [-4.316, 7.476, -7.043], [4.316, 7.476, 7.043]], "the_16_nearest_atoms_from_the_guest_by_charge_Å": {"+2, not settled": [["Se", -1.97, -1.12, -0.79], ["Se", 1.96, -1.15, -0.79], ["Se", 0.0, 2.27, -0.79], ["Se", 0.02, 0.01, 2.41], ["Cd", -2.18, -1.27, 3.48], ["Cd", -2.12, -1.2, -3.56], ["Cd", -0.01, 2.56, 3.49], ["Cd", 0.03, 2.45, -3.56], ["Cd", 2.23, -1.26, 3.49], ["Cd", -4.33, 0.06, 0.07], ["Cd", 2.21, 3.72, 0.07], ["Cd", 4.33, 0.05, 0.0], ["Cd", 2.13, -1.23, -3.57], ["Cd", 2.11, -3.79, 0.06], ["Cd", -2.12, -3.79, 0.0], ["Cd", -2.22, 3.73, 0.01]], "0, not settled": [["Se", 2.2, -1.22, -0.9], ["Se", 0.06, 2.51, -0.94], ["Se", -2.18, -1.27, -0.95], ["Se", 0.06, 0.0, 2.71], ["Cd", -2.12, -1.24, 3.51], ["Cd", -2.1, 3.74, -0.05], ["Cd", -2.14, -3.75, -0.03], ["Cd", -4.32, 0.0, -0.05], ["Cd", 0.05, 2.51, 3.51], ["Cd", 2.21, -3.73, -0.04], ["Cd", -2.13, -1.25, -3.58], ["Cd", 2.23, -1.25, 3.52], ["Cd", 2.21, 3.76, -0.04], ["Cd", 2.21, -1.23, -3.55], ["Cd", 4.36, 0.02, -0.01], ["Cd", 0.05, 2.52, -3.58]]}}}, "notes": {"on all the methods": ["Charges from +2 to 0 were calculated, in a supercell of 48 atoms whose images lie 11.1 Å apart. There, at one mean-value k-point, away from Γ, VASP relaxed 24 defect structures with PBEsol, and then, with r²SCAN+rVV10, the best at each charge that the defect held. A relaxation stops, often at its first step in the second functional, once it is predicted to gain under 4 meV more in the first or 8 meV in the second (16 after its first step), and that gain is counted. One that runs out of steps may have up to 50 meV left. The size correction (after Kumagai and Oba) uses a static permittivity of 9.4 to 10.0 by axis. Of the structures in PBEsol, 12 began from random distortions, at charges of +2, +1 and 0. Where PBEsol left other forms near the best there, the lowest few were relaxed in r²SCAN+rVV10 too. That stage found no clearly lower state that is counted.", "No run was made at a negative charge, since the search stops where PBEsol shows no level of the defect's own for more electrons, so such a state isn't ruled out.", "Only the nearest neighbours are listed, so longer bonds may be left out.", "Every value leaves out spin–orbit coupling, which in r²SCAN+rVV10 narrows the host's gap by 0.12 eV (11%).", "The host was relaxed with its symmetry kept. On a coarser k-mesh that both codes took, VASP's gap with the supercell's PAW files differs from our DFT code's in HSE06 by −0.005 eV (−0.3%), and in DD-RSH-CAM by +0.011 eV (+0.5%).", "DD-RSH-CAM's share of exact exchange comes from the electronic permittivity in r²SCAN, and wasn't made self-consistent. Fitted to the screening in the random-phase approximation on r²SCAN's bands, its inverse range is 1.19 Å⁻¹.", "The search can still miss a lower structure. In 91 settled defects of a random sample, twelve further random starting structures at each charge that they held lowered the least energy at some Fermi level by over 0.1 eV in 11, in r²SCAN's first supercell. The median of those falls was 0.4 eV (17% of the gap), and the largest 1.9 eV. Counting unstable charges too, 27 of 424 states fell by over 0.1 eV. This record's values include no such further random structures.", "To scale any error here, 0.1 eV is 6.3% of this crystal's gap in HSE06. The tests and other runs of ours that the methods' notes cite mostly used earlier builds of the programs."], "on r²SCAN+rVV10": ["Aligned by the mean electrostatic potential, HSE06's valence-band top lies 0.29 eV below r²SCAN+rVV10's, and its conduction-band bottom 0.22 eV above r²SCAN+rVV10's, whose gap is 1.07 eV with the supercell's settings. Unless it is said below, a deep level stays put while those edges move, so its depth changes by that edge's shift.", "With r²SCAN+rVV10, VASP also relaxed the states that are stable or nearly so in a larger supercell, of 96 atoms whose images lie 14.1 Å apart, and corrected them likewise. That changed their energies by +0.02 eV at +2 and −0.01 eV at 0. In that cell they and the perfect crystal were last relaxed with four k-points in place of one, which by itself changed their energies by up to 0.01 eV. The results include those changes, while the structures are the first cell's. Any other charge takes the change of the nearest one that was repeated. Counting from the valence-band top, the first cell alone gave (+2/0) unsettled at 0.98 eV.", "The level (+2/+1) isn't settled: at a charge of +1, the search for a trapped electron found, as its lowest, one that has at most a quarter of its orbital on any one atom, and whose depth this method can't give. Such a carrier can still be a small polaron that one atom shares with its neighbours. By r²SCAN or r²SCAN+rVV10, with the self-interaction taken out, most that we examined had over two thirds of their orbital on seven atoms. Whatever that state's energy, the charges +2 and 0 cross 0.96 eV above the valence-band top and 0.62 eV below the conduction-band bottom.", "At a charge of +2, it has 4 Se at 2.40 Å, where Cd had 4 Se at 2.64 Å. At a charge of 0, it has 4 Se at 2.68 to 2.71 Å, where Cd had 4 Se at 2.64 Å.", "These further numbers aren't settled. A state at a charge of +1 isn't counted, since a carrier might trap itself more deeply. If it is counted, then by r²SCAN+rVV10's own states, at +2, +1 and 0, (+2/+1) lies 0.71 eV below the conduction-band bottom, and (+1/0) lies 0.53 eV below the conduction-band bottom. At a charge of +1 the search for a trapped electron found one that is bound by 0.80 eV, but only 24% of it lies on its leading atom. The distortion that traps the electron costs 0.50 eV, so that its light would peak at 0.29 eV.", "Whether a charge more negative than +1 is stable isn't known, since that turns on an energy that this method can't give.", "These numbers aren't settled, and are only for information. The charges that came out stable are +2 and 0. With the Fermi level at the valence-band top, the formation energy came out at 0.52 eV or less at a charge of +1 and 0.93 eV at 0. A bound isn't a run's energy, but that of the next charge with a weakly bound carrier added. Counted from the valence-band top, the runs put the level (+2/0) at 0.96 eV.", "With the Fermi level less than 0.50 eV above the valence-band top its energy is below zero, so it would form until it had pushed the Fermi level back.", "The chemical potentials rest on energies at 0 K in r²SCAN+rVV10, by our DFT code, of the elements, the host and any competing phases, each relaxed within its symmetry and searched for lower magnetic states in small cells. Those phases were picked from lists of known and predicted crystals by earlier calculations and learned potentials' estimates, so one may have been missed. Unmeasured cells that seem to be only the host with a little of the guest weren't counted.", "The formation energy depends only on the difference between the two chemical potentials, and other pairs may give the same."], "on HSE06": ["Our DFT code then relaxed the perfect cell and three of the defect's structures in HSE06, on the same lattice but without dispersion forces. The perfect cell's atoms hardly moved. The valence-band top and the gap of 1.58 eV are HSE06's by our DFT code for the crystal's own cell, whose atoms were relaxed likewise, but on a k-mesh and with its symmetry kept. That hardly changed the gap.", "At each structure's end our DFT code searched for a lower electronic state, with the net spin free. The atoms were held in that search, so it can miss a state that is lower only once they have moved. For the states that count it found none more than 0.03 eV lower.", "With r²SCAN+rVV10, VASP also relaxed the states that are stable or nearly so in a larger supercell, of 96 atoms whose images lie 14.1 Å apart, and corrected them likewise. That changed their energies by +0.02 eV at +2 and −0.01 eV at 0. In that cell they and the perfect crystal were last relaxed with four k-points in place of one, which by itself changed their energies by up to 0.01 eV. HSE06 wasn't run in that cell, and its energies at those charges are given the same changes. Any other charge takes the change of the nearest one that was repeated.", "As the Fermi level rises through the gap, the defect's charge seems to go from +2 to 0. (+2/0) isn't settled: at a charge of +1, the search for a trapped electron found, as its lowest, one that has at most a quarter of its orbital on any one atom, and whose depth this method can't give. Such a carrier can still be a small polaron that one atom shares with its neighbours. By r²SCAN or r²SCAN+rVV10, with the self-interaction taken out, most that we examined had over two thirds of their orbital on seven atoms. Whatever that state's energy, the charges +2 and 0 cross 1.05 eV above the valence-band top and 0.53 eV below the conduction-band bottom. The charge of 0 may not be stable at all, since the state at a charge of +1 may lie lower. No negative state was found to be stable in the gap.", "Counting from the valence-band top, the study from r²SCAN+rVV10's energies, in the same gap, has (+2/0) unsettled at 0.96 eV. Not all of that study's levels are settled.", "At a charge of +2, it has 4 Se at 2.40 Å, where Cd had 4 Se at 2.64 Å. At a charge of 0, it has 4 Se at 2.68 to 2.71 Å, where Cd had 4 Se at 2.64 Å.", "The defect's own relaxation in HSE06 gained 0.00 eV at +2 and 0.00 eV at 0.", "These further numbers aren't settled. A state at a charge of +1 isn't counted, since a carrier is held only weakly or loosely, and a distortion that wasn't calculated might trap it. If it is counted, then by HSE06's own states, at +2, +1 and 0, (+2/+1) lies 0.57 eV below the conduction-band bottom, and (+1/0) lies 0.50 eV below the conduction-band bottom."], "on DD-RSH-CAM": ["Our DFT code then relaxed the perfect cell and three of the defect's structures in DD-RSH-CAM, on the same lattice but without dispersion forces. The perfect cell's atoms hardly moved. The valence-band top and the gap of 2.10 eV are DD-RSH-CAM's by our DFT code for the crystal's own cell, whose atoms were relaxed likewise, but on a k-mesh and with its symmetry kept. That hardly changed the gap. DD-RSH-CAM's share of exact exchange falls from 100% at short range to 16% at long range, which is the inverse of the crystal's electronic permittivity, and is half way between at 0.4 Å.", "At each structure's end our DFT code searched for a lower electronic state, with the net spin free. The atoms were held in that search, so it can miss a state that is lower only once they have moved. For the states that count it found none more than 0.03 eV lower.", "With r²SCAN+rVV10, VASP also relaxed the states that are stable or nearly so in a larger supercell, of 96 atoms whose images lie 14.1 Å apart, and corrected them likewise. That changed their energies by +0.02 eV at +2 and −0.01 eV at 0. In that cell they and the perfect crystal were last relaxed with four k-points in place of one, which by itself changed their energies by up to 0.01 eV. DD-RSH-CAM wasn't run in that cell, and its energies at those charges are given the same changes. Any other charge takes the change of the nearest one that was repeated.", "As the Fermi level rises through the gap, the defect's charge seems to go from +2 to 0. (+2/0) isn't settled: at a charge of +1, the search for a trapped electron found, as its lowest, one that has at most a quarter of its orbital on any one atom, and whose depth this method can't give. Such a carrier can still be a small polaron that one atom shares with its neighbours. By r²SCAN or r²SCAN+rVV10, with the self-interaction taken out, most that we examined had over two thirds of their orbital on seven atoms. Whatever that state's energy, the charges +2 and 0 cross 1.41 eV above the valence-band top and 0.69 eV below the conduction-band bottom. The charge of 0 may not be stable at all, since the state at a charge of +1 may lie lower. No negative state was found to be stable in the gap.", "Counting from the valence-band top, the study from r²SCAN+rVV10's energies, in HSE06's gap of 1.6 eV, has (+2/0) unsettled at 0.96 eV. Not all of that study's levels are settled.", "At a charge of +2, it has 4 Se at 2.39 Å, where Cd had 4 Se at 2.64 Å. At a charge of 0, it has 4 Se at 2.68 to 2.71 Å, where Cd had 4 Se at 2.64 Å.", "The defect's own relaxation in DD-RSH-CAM gained 0.01 eV at +2 and 0.00 eV at 0.", "These further numbers aren't settled. A state at a charge of +1 isn't counted, since a carrier is held only weakly or loosely, and a distortion that wasn't calculated might trap it. If it is counted, then by DD-RSH-CAM's own states, at +2, +1 and 0, (+2/+1) lies 0.72 eV below the conduction-band bottom, and (+1/0) lies 0.66 eV below the conduction-band bottom."]}, "run_times": ["HSE06 single point, with a search for lower states, in our DFT code (48 atoms): 189 s on 8 vCPUs (AMD EPYC).", "HSE06 relaxation, with a search for lower states, in our DFT code, 4 runs (48 atoms): 92 to 567 s each on 8 vCPUs (AMD EPYC, Intel Xeon).", "HSE06 band edges of the host in our DFT code (4 atoms): 6 s on 16 vCPUs (AMD EPYC).", "HSE06 relaxation of the host's own cell in our DFT code (4 atoms): 55 s on 8 vCPUs (Intel Xeon).", "DD-RSH-CAM single point, with a search for lower states, in our DFT code (48 atoms): 236 s on 8 vCPUs (AMD EPYC).", "DD-RSH-CAM relaxation, with a search for lower states, in our DFT code, 4 runs (48 atoms): 107 to 1,208 s each on 8 vCPUs (AMD EPYC, Intel Xeon).", "DD-RSH-CAM band edges of the host in our DFT code (4 atoms): 9 s on 16 vCPUs (AMD EPYC).", "DD-RSH-CAM relaxation of the host's own cell in our DFT code (4 atoms): 51 s on 8 vCPUs (Intel Xeon).", "HSE06 single point of a reference in our DFT code, 2 runs (2 atoms): 16 to 17 s each on 8 vCPUs (AMD EPYC).", "r²SCAN+rVV10 single point, with a search for lower states, in our DFT code, 3 runs (48 atoms): 43 to 164 s each on 8 vCPUs (AMD EPYC, Intel Xeon).", "r²SCAN+rVV10 single point of a reference in our DFT code, 2 runs (2 atoms): 3 to 4 s each on 8 vCPUs (AMD EPYC)."]}